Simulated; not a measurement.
{"formula": "BiP5", "space_group": "P2_1/m", "property": "electric field gradients and quadrupole couplings", "method": {"name": "r²SCAN", "program": "dft", "known_error": "In our tests on 74 crystals, 83 quadrupole couplings of various elements lay typically 10% from the measured ones, and within 25% four times in five, though small ones can be far off."}, "notes": ["The gradients are for atoms at rest. Vzz is the tensor's principal value of largest size. A coupling is the size of eQVzz/h, for the isotope's tabulated quadrupole moment Q (Stone, IAEA, INDC(NDS)-0833, 2021, and for Bi arXiv:2503.19488). A site's number counts its element's sites in the structure's order. The gradients are calculated with harder PAW data than usual, which can change the gradients at elements other than Bi by about a tenth.", "Spin–orbit coupling is left out, which can move the gradients at and beside Bi. In our tests it moved some heavy elements' by next to nothing, and Bi's in Bi₂Se₃ by over half."], "caution": "Some of these results are doubtful; see the notes after them.", "structure": {"cell": {"a": 5.068, "b": 9.592, "c": 5.591, "beta": 101.73}, "sites": [["Bi", "2e", 0.0215, 0.25, 0.4153], ["P", "2e", 0.3221, 0.25, 0.8982], ["P", "4f", 0.2961, 0.5193, 0.4002], ["P", "4f", 0.37, 0.585, 0.0455]], "relaxed_in": "r²SCAN", "starting_structure": "a calculated one from the Open Quantum Materials Database"}, "values": {"sites": {"Bi": {"Vzz_1e21_V_per_m2": -9.83, "asymmetry": 0.07, "Vzz_axis": "at 20° to its shortest bond (to P)", "isotope": "209Bi", "quadrupole_coupling_size_MHz": 100, "highest_NQR_line_MHz": 16.7}, "P1": {"Vzz_1e21_V_per_m2": -7.77, "asymmetry": 0.48}, "P2": {"Vzz_1e21_V_per_m2": 6.08, "asymmetry": 0.89}, "P3": {"Vzz_1e21_V_per_m2": -7.85, "asymmetry": 0.09}}}, "ground_state": {"method": "r²SCAN", "program": "dft", "energy_above_hull_meV_per_atom": 38, "magnetic_order": "none"}, "notes_on_the_results": {"notes": ["By Löwdin's projections, Bi's p orbital along the axis of Vzz holds 0.84 electrons, and the two across it 0.82 each on average. These counts move charge from anions to cations, so they compare only between sites with like neighbours, and to about 0.03 electron. In our tests an imbalance of under 0.2 electron followed the gradient poorly.", "At P1, P2 and P3, a coarser mesh of k-points may change the gradient by up to a quarter, or by 0.04 × 10²¹ V/m² where it is small.", "Where the asymmetry is near 1, Vzz's sign and axis say little.", "The remaining notes are on the crystal's structure and ground state.", "The ground state's bands, in r²SCAN, touch or overlap only slightly, and that functional can close a real gap.", "Spin–orbit coupling takes the ground state's density of states at the Fermi level from 0.03 to 0.08 per eV per atom."]}, "run_times": {"this_property": ["r²SCAN single point with electric field gradients, 2 runs (12 atoms, 800 eV cutoff): 17 s (336 k-points) and 35 s (720 k-points) on 16 vCPUs (AMD EPYC).", "r²SCAN single point (12 atoms, 336 k-points): 12 s on 16 vCPUs (AMD EPYC).", "Together these used 17 vCPU-minutes."]}}